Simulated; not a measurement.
{"formula": "La6Ir3Sn", "space_group": "P2_1/m", "property": "relaxed structure and formation energy", "method": {"name": "r²SCAN", "program": "our DFT code", "known_error": "On alloys and other crystals with few anions or none in our tests, it missed measured formation enthalpies by 0.05 eV per atom and volumes by 1.5% on average. Its competing phases and elements may have used any of our builds. Put on one zero, their energies agreed within 0.13 meV per atom in nine of ten, but about one magnetic run in fifty ended in another state."}, "notes": ["The values with spin–orbit coupling rest on a further run, with no atom moved. All the others leave it out. In our tests on six compounds, our DFT code and VASP differed by 0.01 eV per atom on average in the coupling's effect on the formation energy.", "The hull is built from a list of measured and predicted phases of these elements, in the same method. Most of those were relaxed by a learned potential and then loosely by DFT, which in a few left the potential's cell as it was.", "In our tests the cohesive energies of 22 transition metals missed by 0.4 eV per atom on average, and a compound carries its elements' errors in proportion.", "The states at the Fermi level are averaged over about 0.1 eV.", "A label such as La1 counts that element's sites, in the structure's order.", "The formation energy is relative to double hcp La, fcc Ir and grey Sn.", "Our list of phases has no other structure of this formula, so none was compared.", "r²SCAN puts grey tin, the reference for Sn, about 0.1 eV per atom too far below white tin, the metal (against the real difference in Mehl et al., arXiv:2010.07168). So a metal's formation energy can be about 0.1 eV too high for each Sn atom, as our fit to measured intermetallics also finds, with a wide scatter. That changes its energy above the hull only where elemental Sn is a competing phase."], "structure": {"cell": {"a": 11.89, "b": 4.361, "c": 12.377, "beta": 107.76}, "sites": [["La", "2e", 0.0347, 0.25, 0.3964], ["La", "2e", 0.1046, 0.25, 0.9451], ["La", "2e", 0.3635, 0.25, 0.5397], ["La", "2e", 0.5797, 0.25, 0.9134], ["La", "2e", 0.7136, 0.25, 0.2344], ["La", "2e", 0.7872, 0.25, 0.7386], ["Ir", "2e", 0.0438, 0.25, 0.1654], ["Ir", "2e", 0.3413, 0.25, 0.9154], ["Ir", "2e", 0.8166, 0.25, 0.5018], ["Sn", "2e", 0.4469, 0.25, 0.3023]], "relaxed_in": "r²SCAN", "before_relaxation": {"source": "a calculated one from the Alexandria database", "space_group": "P2_1/m", "cell": {"a": 11.977, "b": 4.346, "c": 12.404, "beta": 107.94}, "sites": [["La", "2e", 0.0314, 0.25, 0.3935], ["La", "2e", 0.1063, 0.25, 0.9458], ["La", "2e", 0.3625, 0.25, 0.537], ["La", "2e", 0.5796, 0.25, 0.9136], ["La", "2e", 0.7097, 0.25, 0.2368], ["La", "2e", 0.7872, 0.25, 0.7384], ["Ir", "2e", 0.0462, 0.25, 0.1645], ["Ir", "2e", 0.342, 0.25, 0.9162], ["Ir", "2e", 0.817, 0.25, 0.5026], ["Sn", "2e", 0.4472, 0.25, 0.3024]]}}, "values": {"formation_energy_eV_per_atom": -0.778, "energy_above_hull_meV_per_atom": 19, "cohesive_energy_eV_per_atom": 5.6, "band_gap_eV": 0.0, "states_at_fermi_level_per_eV_per_atom": 0.69, "unenhanced_sommerfeld_coefficient_mJ_per_K2_per_mol_of_atoms": 1.64, "density_g_per_cm3": 8.31, "volume_Å3_per_atom": 30.56, "magnetic_order": "none", "formation_energy_with_spin_orbit_eV_per_atom": -0.754, "band_gap_with_spin_orbit_eV": 0.0, "states_at_fermi_level_with_spin_orbit_per_eV_per_atom": 0.67, "dimensions_of_bonding": 3, "is_polar": false, "nearest_neighbours_Å": {"La–Ir": 2.81, "La–Sn": 3.31}, "neighbours": {"La1": "4 Ir (2 at 2.85, 1 at 2.89 and 1 at 3.24 Å) and 6 La (2 at 3.65, 1 at 3.73 and 3 at 3.77 Å)", "La2": "4 Ir (2 at 2.87, 1 at 2.95 and 1 at 3.03 Å) and 3 La (2 at 3.85 and 1 at 3.86 Å)", "La3": "2 Ir at 2.99 Å (94° apart), 3 Sn (2 at 3.31 and 1 at 3.38 Å) and 5 La (1 at 3.77, 2 at 3.87 and 2 at 4.01 Å)", "La4": "3 Ir (1 at 2.84 and 2 at 2.99 Å), 2 Sn at 3.39 Å and 4 La (1 at 3.74, 1 at 3.80 and 2 at 3.93 Å)", "La5": "3 Ir (2 at 2.81 and 1 at 3.16 Å, the nearest two 102° apart), 1 Sn at 3.52 Å and 4 La (1 at 3.73, 1 at 3.80 and 2 at 3.87 Å)", "La6": "3 Ir (2 at 2.96 and 1 at 3.05 Å), 2 Sn at 3.45 Å and 6 La at 3.74 to 4.01 Å", "Ir1": "6 La at 2.87 to 3.03 Å [octahedron, angles 80 to 106°]", "Ir2": "6 La at 2.81 to 2.99 Å [octahedron, angles 82 to 102°]", "Ir3": "7 La at 2.85 to 3.24 Å", "Sn": "8 La at 3.31 to 3.52 Å"}, "lowest_mixture_of_other_formulas": [{"formula": "La3IrSn", "space_group": "Pnma", "share_of_atoms": 0.5, "formation_energy_eV_per_atom": -0.85, "structure_is_by_analogy": true}, {"formula": "La5Ir3", "space_group": "P4/ncc", "share_of_atoms": 0.267, "formation_energy_eV_per_atom": -0.729, "structure_is_from": "the Materials Project"}, {"formula": "La4Ir3", "space_group": "I-43d", "share_of_atoms": 0.233, "formation_energy_eV_per_atom": -0.76, "structure_is_by_analogy": true}], "energy_above_that_mixture_meV_per_atom": 19}, "notes_on_the_results": {"notes": ["DFT reaches this structure both by itself and after a learned potential has taken the relaxation's first steps. No distortion of lower symmetry was looked for, except any that an order of spins or orbitals brings, so the crystal may be unstable against one.", "No lower state came from starting with parallel or opposed spins."]}, "run_times": {"relaxation_and_ground_state": ["The learned potential PET-MAD, first guess at the structure, which DFT may not use (20 atoms): 12 s on 4 vCPUs (Intel Xeon).", "Our DFT code, r²SCAN single point, 16 runs (20 atoms): from 42 s (56 k-points, light settings) to 4.9 min (56 k-points, spin-polarised, light settings) on 4 vCPUs, summing to 32 min.", "Our DFT code, r²SCAN relaxation, 2 runs (20 atoms): 85 s (24 k-points, 4 steps) and 6.2 min (70 k-points, 7 steps) on 4 vCPUs (Intel Xeon).", "Our DFT code, r²SCAN single point with band energies (20 atoms, 84 k-points, bands at 140 k-points): 3.2 min on 4 vCPUs (Intel Xeon Platinum 8488C).", "Our DFT code, r²SCAN single point with density of states (20 atoms, 36 k-points, 288-point k-mesh for the density of states): 2.2 min on 4 vCPUs (Intel Xeon).", "Our DFT code, r²SCAN+SOC single point with density of states (20 atoms, 36 k-points, 288-point k-mesh for the density of states): 1.7 min on 16 vCPUs (AMD EPYC 9R45).", "Together these used 3.5 vCPU-hours."]}}